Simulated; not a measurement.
{"formula": "KFeO2", "space_group": "Pbca", "property": "relaxed structure and ground state", "method": {"name": "r²SCAN+U (U = 2.5 eV on Fe)", "program": "dft", "in_general": "The crystal is relaxed with density functional theory in a plane-wave PAW code, using r²SCAN+U, with spin. That is r²SCAN, a meta-GGA functional, with Dudarev's U of 1.4 eV on Ti, 1 eV on V, 1 eV on Cr, 1.7 eV on Mn, 2.5 eV on Fe, 2.3 eV on Co, 2.4 eV on Ni, 2.7 eV on Mo and 3 eV on W. DFT starts from a learned potential's guess (PET-MAD or PET-OMat) where that lies near the starting structure, and from the starting structure too where the guess goes far. A few collinear magnetic orders are tried wherever a moment survives, and the relaxation keeps the starting symmetry unless such an order, or an order of the orbitals, lowers it. All this is at 0 K, for perfectly ordered crystals, without zero-point energy, spin–orbit coupling or long-range dispersion forces. Each U acts on the metal's d orbitals, made orthogonal to its neighbours' orbitals. Shinagawa et al. fitted the values to oxides' enthalpies and cathodes' voltages (2026, arXiv:2611.35542), and we refitted V's and Fe's to measured enthalpies, since theirs act on other orbitals and are too strong on these. With a U the d electrons can settle in several states. So where a magnetic ion's electrons have a choice of orbitals, or a magnet has little or no gap, the DFT code searches for the lowest state within the cell. Where its orbitals have less symmetry than the crystal, the atoms are free to follow. Bonding puts some charge into orbitals that are formally empty, most often under 0.4 of an electron for each orbital and spin, but up to about 0.75 in those that point at the anions around trivalent or tetravalent Mn or Ni. So a d shell's printed occupations add up to more than its ion's count, by about 0.3 for a divalent ion in an oxide, 1 for a trivalent one, 2 for a tetravalent one, and 2 to 4.5 where it is formally empty.", "caveats": ["The reference energies of O₂, F₂, Cl₂ and each metal with a U, and most values of U, were fitted to measured formation enthalpies, which may have included this crystal's.", "Iron's U was chosen here to suit measured enthalpies, one measured voltage and the measured band gap of Fe₂O₃."]}, "values": {"volume_Å3_per_atom": 15.62, "density_g_per_cm3": 3.37, "formation_energy_eV_per_atom": -1.802, "band_gap_eV": 3.64, "least_direct_gap_eV": 3.64, "magnetic_order": "antiferromagnetic", "net_spin_moment_μB_per_formula_unit": 0.0, "largest_atomic_spin_moment_μB": 3.68}, "structure": {"cell": {"a": 5.59, "b": 11.221, "c": 15.939}, "sites": [["K", "8c", 0.2037, 0.2336, 0.1831], ["K", "8c", 0.2411, 0.0141, 0.5603], ["Fe", "8c", 0.22, 0.2357, 0.4349], ["Fe", "8c", 0.265, 0.5091, 0.8104], ["O", "8c", 0.0567, 0.5219, 0.2136], ["O", "8c", 0.0689, 0.6974, 0.0127], ["O", "8c", 0.1441, 0.5922, 0.3982], ["O", "8c", 0.1734, 0.167, 0.8415]], "relaxed_in": "r²SCAN+U (U = 2.5 eV on Fe)", "starting_structure": "a measured one from the Crystallography Open Database", "before_relaxation": {"space_group": "Pbca", "cell": {"a": 5.577, "b": 11.227, "c": 15.89}, "sites": [["K", "8c", 0.184, 0.238, 0.18], ["K", "8c", 0.242, 0.008, 0.572], ["Fe", "8c", 0.215, 0.237, 0.435], ["Fe", "8c", 0.243, 0.506, 0.817], ["O", "8c", 0.068, 0.519, 0.216], ["O", "8c", 0.091, 0.711, 0.017], ["O", "8c", 0.157, 0.584, 0.404], ["O", "8c", 0.218, 0.169, 0.839]]}}, "measured": ["Measured at an unlisted temperature: a = 5.577 Å, b = 11.227 Å and c = 15.890 Å (Tomkowicz and Szytuła, Journal of Physics and Chemistry of Solids 38, 1117, 1977; COD 1530885). The relaxed volume is 0.5% larger. In the measured cell, the relaxed fractional coordinates put every atom within 0.26 Å of its measured place. One K atom's nearest neighbours in the measured crystal include O at 2.82 Å, and in the relaxed one those two lie 3.19 Å apart, while another O has come from 3.17 to 2.88 Å."], "notes_on_the_results": {"notes": ["Relaxed KFeO₂: space group Pbca, 64 atoms in the primitive cell, 15.62 Å³ per atom, 3.37 g/cm³", "Neighbours: K1 has 8 O at 2.77 to 3.37 Å and 1 Fe at 3.29 Å [1 more O at 3.56 Å]. K2 has 6 O (5 at 2.63 to 2.93 and 1 at 3.35 Å), 1 Fe at 3.19 Å and 4 K at 3.33 to 3.49 Å [1 more O at 3.49 Å]. Fe1 and Fe2 have 4 O at 1.86 to 1.87 Å [FeO₄ tetrahedron, angles 107 to 114°]. O1 has 2 Fe at 1.87 Å (130° apart) and 4 K (2 at 2.68 to 2.77 and 2 at 3.24 to 3.37 Å). O2 and O3 have 2 Fe at 1.87 Å (130 to 139° apart) and 3 K at 2.63 to 3.03 Å. O4 has 2 Fe at 1.86 and 1.87 Å (138° apart) and 4 K at 2.77 to 3.35 Å. The shortest Fe–Fe distance is 3.39 Å.", "DFT ends in this structure both from the starting structure and from a learned potential's guess.", "Formation energy: −1.802 eV per atom, from bcc K (space group Im-3m), Fe's fitted energy and O₂'s fitted energy.", "Magnetism: antiferromagnetic, with no net moment. Spins are opposed in all of the Fe2–Fe2 pairs at 3.39 Å and in all of the Fe1–Fe2 pairs at 3.40 Å. The spins form alternating (120) layers, 2.0 Å apart. The moments within atomic spheres, whose radii are about 0.4 of each atom's shortest bond and so grow with it, are Fe1 ±3.67, Fe2 ±3.68 μB.", "This is the lowest state found from 85 collinear starts. On the structure relaxed from parallel spins, rougher runs with fewer k-points give the states these energies in meV per Fe, by the share of pairs that are opposed: this order (all of Fe2–Fe2 at 3.41 Å, all of Fe1–Fe2 at 3.41 Å, all at 3.49 Å, all of Fe1–Fe1 at 3.51 Å and none of Fe2–Fe2 at 5.63 Å), −294; all of Fe2–Fe2 at 3.41 Å, half of Fe1–Fe2 at 3.41 Å, all at 3.49 Å, all of Fe1–Fe1 at 3.51 Å and 1/4 of Fe2–Fe2 at 5.63 Å, −260; all of Fe2–Fe2 at 3.41 Å, 3/4 of Fe1–Fe2 at 3.41 Å, 3/4 at 3.49 Å, all of Fe1–Fe1 at 3.51 Å and none of Fe2–Fe2 at 5.63 Å, −259; parallel, 0. With each relaxed and with the full k-points, this state lies 312 meV per Fe below parallel spins. The list leaves out further states, from −259 up.", "Occupations of the d shells' natural orbitals, out of 1 for each spin, with U = 2.5 eV on Fe: Fe1, majority 0.99 × 5 and minority 0.23 × 2, 0.22, 0.14 × 2; Fe2, majority 0.99 × 5 and minority 0.23, 0.22 × 2, 0.14, 0.13.", "Band gap (r²SCAN+U): 3.64 eV, direct, at the zone-boundary point k = (0.5, 0, 0). The conduction bands are as low at a point near k = (0.3, 0, 0), to within 0.01 eV. Here k is in the reciprocal axes of the conventional cell."]}, "run_times": {"this_calculation": ["The learned potential PET-OMat, first guess at the structure, which DFT may not use (64 atoms): 15 s on 4 vCPUs (AMD EPYC).", "r²SCAN+U single point, 90 runs (spin-polarised): from 11 s (64 atoms, 6 k-points, light settings) to 1.9 min (64 atoms, 48 k-points) on 16 vCPUs, summing to 41 min.", "r²SCAN+U single point (64 atoms, 6 k-points, light settings): 79 s on 4 vCPUs (AMD EPYC).", "r²SCAN+U relaxation, 3 runs (64 atoms, spin-polarised): from 65 s (8 k-points, 5 steps) to 1.8 min (8 k-points, 6 steps) on 16 vCPUs, summing to 4.3 min.", "r²SCAN+U single point with band energies, 3 runs (64 atoms, 48 k-points, spin-polarised): from 3.3 min (bands at 20 k-points) to 6.5 min (bands at 39 k-points) on 16 vCPUs, summing to 14 min.", "Together these used 16 vCPU-hours."]}}